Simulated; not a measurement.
{"formula": "SrMg2P2", "space_group": "P-3m1", "property": "Seebeck coefficient against doping and temperature", "of": {"carriers": "electrons"}, "method": {"name": "Boltzmann equation at a constant relaxation time, on r²SCAN's bands with spin–orbit coupling", "program": "The DFT code and BoltzTraP2 26.3.1", "known_error": "In our only tests with gaps over 1 eV in r²SCAN, on three oxides and TiCoSb, whose gaps reach 2.2 eV, it fell short of all 14 measured coefficients, typically by a third."}, "notes": ["BoltzTraP2 interpolated the bands from 357 k-points that symmetry leaves distinct, and misses further points near the edges by about 2 meV.", "Each mass is that of one parabolic band with as many electrons and the same conductivity or Seebeck coefficient.", "The values without an axis are for grains of all orientations side by side.", "While one sign of carrier conducts, the coefficient depends on how the relaxation time changes with energy, and not on its length. The second set of values has scattering in proportion to the density of states, which in doped crystals missed measurements by more, nearly always falling short, and sometimes had the wrong sign.", "The highest power factor is sought among the dopings of 10¹⁷ to 10²¹ per cm³ that give the coefficient the carriers' own sign, and leave the Fermi level within 0.5 eV of the gap.", "Doping only moves the Fermi level in the static crystal's bands, which is crude at 10²¹ per cm³. Phonon drag and polarons are left out, and whether the crystal can be so doped or so heated isn't calculated.", "The remaining notes are on the crystal's structure and ground state.", "The gap in r²SCAN is typically 20 to 30% too narrow, by our tests."], "caution": "Some of these results are doubtful; see the notes after them.", "values": {"net_doping_per_cm3": [1e+18, 1e+19, 1e+20, 1e+21], "seebeck_coefficient_microvolt_per_K": {"300 K": [-534, -337, -154, -38], "600 K": [-621, -423, -230, -73], "900 K": [-670, -472, -277, -103]}, "seebeck_coefficient_with_scattering_by_density_of_states_microvolt_per_K": {"300 K": [-486, -291, -118, -24], "600 K": [-577, -379, -190, -48], "900 K": [-627, -429, -236, -71]}, "seebeck_coefficient_by_axis_microvolt_per_K": {"a": {"300 K": [-533, -336, -153, -38], "600 K": [-620, -422, -229, -73], "900 K": [-669, -471, -276, -104]}, "c": {"300 K": [-542, -345, -162, -45], "600 K": [-634, -436, -243, -76], "900 K": [-680, -482, -285, -96]}}, "conductivity_over_relaxation_time_1e18_per_ohm_m_s": {"300 K": [0.068, 0.68, 6.7, 62], "600 K": [0.066, 0.66, 6.5, 60], "900 K": [0.064, 0.64, 6.3, 59]}, "conductivity_over_relaxation_time_by_axis_1e18_per_ohm_m_s": {"a": {"300 K": [0.094, 0.94, 9.3, 83], "600 K": [0.091, 0.9, 8.9, 81], "900 K": [0.087, 0.87, 8.6, 79]}, "c": {"300 K": [0.016, 0.16, 1.6, 19], "600 K": [0.017, 0.17, 1.7, 18], "900 K": [0.017, 0.17, 1.7, 17]}}, "undoped_seebeck_coefficient_microvolt_per_K": {"900 K": -378}, "undoped_seebeck_coefficient_with_scattering_by_density_of_states_microvolt_per_K": {"900 K": -589}, "undoped_seebeck_coefficient_by_axis_microvolt_per_K": {"a": {"900 K": -527}, "c": {"900 K": 361}}, "undoped_conductivity_over_relaxation_time_1e18_per_ohm_m_s": {"900 K": 0.00022}, "undoped_conductivity_over_relaxation_time_by_axis_1e18_per_ohm_m_s": {"a": {"900 K": 0.00028}, "c": {"900 K": 0.00011}}, "undoped_carriers_of_each_sign_per_cm3": {"900 K": 2400000000000000.0}, "fermi_level_above_the_conduction_band_bottom_eV": {"300 K": [-0.1, -0.03, 0.04, 0.26], "600 K": [-0.25, -0.13, 0.01, 0.25], "900 K": [-0.42, -0.24, -0.05, 0.24]}, "conductivity_mass_in_electron_masses": {"300 K": [0.41, 0.41, 0.42, 0.46], "600 K": [0.43, 0.43, 0.43, 0.47], "900 K": [0.44, 0.44, 0.45, 0.48]}, "seebeck_mass_in_electron_masses": {"300 K": [1.4, 1.4, 1.4, 1.3], "600 K": [1.3, 1.3, 1.3, 1.3], "900 K": [1.3, 1.3, 1.3, 1.2]}, "highest_power_factor_over_relaxation_time_1e10_W_per_m_K2_s": {"300 K": 16, "600 K": 41, "900 K": 69}, "doping_at_that_power_factor_per_cm3": {"300 K": 1e+20, "600 K": 3e+20, "900 K": 5e+20}, "seebeck_coefficient_at_that_power_factor_microvolt_per_K": {"300 K": -140, "600 K": -143, "900 K": -152}, "gap_of_these_bands_eV": 1.79}, "structure": {"cell": {"a": 4.298, "c": 7.257}, "sites": [["Sr", "1a", 0, 0, 0], ["Mg", "2d", "1/3", "2/3", 0.3713], ["P", "2d", "1/3", "2/3", 0.7344]], "relaxed_in": "r²SCAN", "starting_structure": "a calculated one, made by putting other elements into a structure from the Materials Project or the Crystallography Open Database and relaxing it with the learned potential PET-OMat"}, "ground_state": {"method": "r²SCAN", "program": "dft", "energy_above_hull_meV_per_atom": 0, "magnetic_order": "none"}, "notes_on_the_results": {"notes": ["The bands have a gap of 1.79 eV, against a gap of 1.81 eV without spin–orbit coupling.", "Within 0.3 eV of their bottom, the conduction bands have minima at M (3 valleys). Valleys with a barrier of under 15 meV between them count as one.", "The undoped values hang on the gap, and the coefficient above all on the assumption that electrons and holes have the same relaxation time. At 900 K they hold only for a perfect crystal, since a real one's defects can outnumber so few carriers. At 900 K the coefficient can be tens of μV/K off, since the sums count no state over 18 kT from the Fermi level. At 300 and 600 K the gap is too wide for the sums to give them."]}, "run_times": {"this_property": ["r²SCAN+SOC single point with band energies (5 atoms, 108 k-points, bands at 44 k-points): 12 s on 4 vCPUs (AMD EPYC).", "r²SCAN+SOC single point with band energies, 2 runs (5 atoms, 108 k-points): 11 s (bands at 176 k-points) and 13 s (bands at 177 k-points) on 16 vCPUs (AMD EPYC).", "BoltzTraP2, band interpolation and Boltzmann transport (5 atoms, 7 bands, 357 irreducible k-points): 9 s on 4 vCPUs (Intel Xeon).", "BoltzTraP2, band interpolation and search for valleys (5 atoms, 7 bands, 357 irreducible k-points): 5 s on 4 vCPUs (Intel Xeon).", "Together these used 8.1 vCPU-minutes."]}}